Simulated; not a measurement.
{"formula": "V5Cr4Al", "space_group": "P4/mmm", "property": "altermagnetism and spin splitting", "method": {"name": "r²SCAN", "program": "dft", "known_error": "Its classing of a given order agreed with a second analysis for all 137 antiferromagnets in our tests, so it is as sure as the calculated order and structure."}, "notes": ["In the calculated order, spins are opposed in all of the Cr2–V3 pairs at 2.48 Å and in all of the Cr1–V2 pairs at 2.55 Å. An element's sites are numbered as they come in the structure. The real crystal's pattern can be another.", "The remaining notes are on the crystal's structure and ground state.", "r²SCAN puts the magnetic metals Cr, Fe and Co too low in energy beside many of their compounds, so one that has been made can seem unstable, most of all where that element is among its competing phases.", "r²SCAN can give a metal moments that are too large, or that the real one lacks, and can choose the wrong order."], "structure": {"cell": {"a": 2.991, "c": 14.665}, "sites": [["V", "1a", 0, 0, 0], ["V", "2g", 0, 0, 0.197], ["V", "2g", 0, 0, 0.3881], ["Cr", "2h", 0.5, 0.5, 0.0995], ["Cr", "2h", 0.5, 0.5, 0.2997], ["Al", "1d", 0.5, 0.5, 0.5]], "relaxed_in": "r²SCAN", "starting_structure": "a calculated one from the Alexandria database"}, "values": {"is_altermagnet": false, "largest_spin_moment_within_a_sphere_μB": 1.7}, "ground_state": {"method": "r²SCAN", "program": "dft", "energy_above_hull_meV_per_atom": 77, "magnetic_order": "antiferromagnetic"}, "notes_on_the_results": {"notes": ["It isn't an altermagnet, since a translation takes one spin's atoms to the other's, which makes the two spins' bands the same at every k-point. None of the orders that were searched is one."]}}